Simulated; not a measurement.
{"material": "amorphous Zn₀.₈Ti₀.₂O₁.₂ on GaN", "family": "amorphous insulators on GaN and silicon carbide", "design": {"channel": "GaN", "host": "Zn", "guest": "Ti", "share": 0.2, "nitrogen": 0}, "what": "one periodic stack of amorphous Zn₀.₈Ti₀.₂O₁.₂ and GaN(0001), with two interfaces", "formula": "Ga120Ti12Zn48H18N120O81", "method": "Quenched from the melt with the learned potential PET-MAD, and partly relaxed in r²SCAN with the channel's inner planes held. The barriers use this stack's line-up, HSE06 edges for the channel, and dielectric-dependent PBE0 edges for the vibrating glass. The channel is two mirrored halves, whose backs are capped with hydrogen and face each other across a gap.", "check_against_measurements": {"summary": "Barriers for holes were compared with 18 photoemission values from three groups, mostly of simple oxides on GaN. A change of insulator within one group's values was 0.63 eV off, against 1.03 eV for predicting no change, but among the metal oxides alone it was hardly better than predicting no change. Barriers for electrons failed the same check (1.6 eV off, no better than no change), and oxynitrides, the interface's own dipole and the other properties are unchecked.", "properties": {"barrier for holes": {"bar": "missed, with an error in a change of 0.63 eV, where 0.5 was allowed and predicting no change gives 1.03", "least_change_taken_as_resolved": "0.65 eV"}}, "failed": {"barrier for electrons": "an error in a change of 1.63 eV, against a bar of 0.50 and 1.60 for predicting no change"}}, "known_limit": "Against 12 measured cases on GaN and SiC, ten of this method's conduction edges were within about 0.8 eV, as often high as low. MgO's was about 3 eV too low, and that of an oxide of Al and Ti 1.5 eV too high. So a change in the barrier for electrons between insulators was no better than predicting none.", "caveats": ["By our own rule, a cell is partly crystallised if its cations' strongest Bragg peak is over half a perfect crystal's. Glassy ones have 0.15 to 0.4 of it, and some lie between.", "The hybrid's gaps of these glasses can miss those of real films by about 2 eV either way. Silica's is 9.9 eV against a measured 8.9 (Afanas'ev and Stesmans, 2000), and MgO's barriers on GaN are 2.3 eV for holes and 0.1 for electrons, against a measured 1.2 and 2.8 (Supardan and colleagues, 2019)."], "against_photoemission": "This very pair wasn't compared. In the check's ZnO on GaN, the barrier for holes is 0.71 eV below one group's measured value. This design may miss by another amount.", "quench_ps": 14.1, "partly_crystallised": false, "strongest_bragg_peak_of_the_cations": 0.346, "barriers_ev": {"electrons": -0.179, "holes": 0.989}, "r2scan_gap_at_one_k_point_ev": 2.316, "largest_force_left_ev_angstrom": 0.313, "structure_from_learned_potential": {"lattice_angstrom": [[9.567, 5.524, 0.0], [-9.567, 5.524, 0.0], [0.0, 0.0, 47.334]], "sites_fractional": [["Ga", 0.9994, 0.4992, 0.5932], ["Ga", 0.1669, 0.8357, 0.5939], ["Ga", 0.999, 0.0007, 0.5932], ["Ga", 0.1693, 0.3362, 0.5939], ["Ga", 0.3325, 0.6671, 0.5933], ["Ga", 0.3347, 0.1676, 0.5915], ["Ga", 0.504, 0.5052, 0.5927], ["Ga", 0.6677, 0.8372, 0.5913], ["Ga", 0.5027, 0.001, 0.5929], ["Ga", 0.6689, 0.3358, 0.5938], ["Ga", 0.8379, 0.6724, 0.5921], ["Ga", 0.8344, 0.1667, 0.5934], ["N", 0.1662, 0.668, 0.58], ["N", 0.335, 0.9999, 0.5795], ["N", 0.1665, 0.1686, 0.5797], ["N", 0.3348, 0.5015, 0.5796], ["N", 0.4983, 0.8329, 0.5789], ["N", 0.5025, 0.3368, 0.5795], ["N", 0.6693, 0.67, 0.5789], ["N", 0.835, 0.0026, 0.5787], ["N", 0.6691, 0.1694, 0.5797], ["N", 0.8343, 0.5021, 0.5795], ["N", 0.0038, 0.8378, 0.5788], ["N", 0.0015, 0.3332, 0.58], ["Ga", 0.1666, 0.667, 0.5385], ["Ga", 0.3334, 0.9994, 0.5381], ["Ga", 0.1662, 0.167, 0.5383], ["Ga", 0.3334, 0.5001, 0.5382], ["Ga", 0.4994, 0.8331, 0.5379], ["Ga", 0.5008, 0.3341, 0.5381], ["Ga", 0.667, 0.6669, 0.5378], ["Ga", 0.8339, 0.0007, 0.5378], ["Ga", 0.6671, 0.1672, 0.5383], ["Ga", 0.8334, 0.5, 0.5382], ["Ga", 0.0009, 0.8342, 0.5379], ["Ga", 0.0003, 0.3331, 0.5384], ["N", 0.0, 0.5, 0.5244], ["N", 0.1667, 0.8333, 0.5244], ["N", 0.0, 0.0, 0.5244], ["N", 0.1667, 0.3333, 0.5244], ["N", 0.3333, 0.6667, 0.5244], ["N", 0.3333, 0.1667, 0.5244], ["N", 0.5, 0.5, 0.5244], ["N", 0.6667, 0.8333, 0.5244], ["N", 0.5, 0.0, 0.5244], ["N", 0.6667, 0.3333, 0.5244], ["N", 0.8333, 0.6667, 0.5244], ["N", 0.8333, 0.1667, 0.5244], ["Ga", 0.0, 0.5, 0.483], ["Ga", 0.1667, 0.8333, 0.483], ["Ga", 0.0, 0.0, 0.483], ["Ga", 0.1667, 0.3333, 0.483], ["Ga", 0.3333, 0.6667, 0.483], ["Ga", 0.3333, 0.1667, 0.483], ["Ga", 0.5, 0.5, 0.483], ["Ga", 0.6667, 0.8333, 0.483], ["Ga", 0.5, 0.0, 0.483], ["Ga", 0.6667, 0.3333, 0.483], ["Ga", 0.8333, 0.6667, 0.483], ["Ga", 0.8333, 0.1667, 0.483], ["N", 0.1667, 0.6667, 0.4695], ["N", 0.3333, 1.0, 0.4695], ["N", 0.1667, 0.1667, 0.4695], ["N", 0.3333, 0.5, 0.4695], ["N", 0.5, 0.8333, 0.4695], ["N", 0.5, 0.3333, 0.4695], ["N", 0.6667, 0.6667, 0.4695], ["N", 0.8333, 1.0, 0.4695], ["N", 0.6667, 0.1667, 0.4695], ["N", 0.8333, 0.5, 0.4695], ["N", 0.0, 0.8333, 0.4695], ["N", 1.0, 0.3333, 0.4695], ["Ga", 0.1667, 0.6667, 0.4281], ["Ga", 0.3333, 1.0, 0.4281], ["Ga", 0.1667, 0.1667, 0.4281], ["Ga", 0.3333, 0.5, 0.4281], ["Ga", 0.5, 0.8333, 0.4281], ["Ga", 0.5, 0.3333, 0.4281], ["Ga", 0.6667, 0.6667, 0.4281], ["Ga", 0.8333, 1.0, 0.4281], ["Ga", 0.6667, 0.1667, 0.4281], ["Ga", 0.8333, 0.5, 0.4281], ["Ga", 0.0, 0.8333, 0.4281], ["Ga", 1.0, 0.3333, 0.4281], ["N", 0.0, 0.5, 0.4146], ["N", 0.1667, 0.8333, 0.4146], ["N", 0.0, 0.0, 0.4146], ["N", 0.1667, 0.3333, 0.4146], ["N", 0.3333, 0.6667, 0.4146], ["N", 0.3333, 0.1667, 0.4146], ["N", 0.5, 0.5, 0.4146], ["N", 0.6667, 0.8333, 0.4146], ["N", 0.5, 0.0, 0.4146], ["N", 0.6667, 0.3333, 0.4146], ["N", 0.8333, 0.6667, 0.4146], ["N", 0.8333, 0.1667, 0.4146], ["Ga", 0.0, 0.5, 0.3733], ["Ga", 0.1667, 0.8333, 0.3733], ["Ga", 0.0, 0.0, 0.3733], ["Ga", 0.1667, 0.3333, 0.3733], ["Ga", 0.3333, 0.6667, 0.3733], ["Ga", 0.3333, 0.1667, 0.3733], ["Ga", 0.5, 0.5, 0.3733], ["Ga", 0.6667, 0.8333, 0.3733], ["Ga", 0.5, 0.0, 0.3733], ["Ga", 0.6667, 0.3333, 0.3733], ["Ga", 0.8333, 0.6667, 0.3733], ["Ga", 0.8333, 0.1667, 0.3733], ["N", 0.1667, 0.6667, 0.3598], ["N", 0.3333, 1.0, 0.3598], ["N", 0.1667, 0.1667, 0.3598], ["N", 0.3333, 0.5, 0.3598], ["N", 0.5, 0.8333, 0.3598], ["N", 0.5, 0.3333, 0.3598], ["N", 0.6667, 0.6667, 0.3598], ["N", 0.8333, 1.0, 0.3598], ["N", 0.6667, 0.1667, 0.3598], ["N", 0.8333, 0.5, 0.3598], ["N", 0.0, 0.8333, 0.3598], ["N", 1.0, 0.3333, 0.3598], ["H", 0.3333, 1.0, 0.3382], ["H", 0.1667, 0.1667, 0.3382], ["H", 0.3333, 0.5, 0.3382], ["H", 0.5, 0.8333, 0.3382], ["H", 0.6667, 0.6667, 0.3382], ["H", 0.6667, 0.1667, 0.3382], ["H", 0.8333, 0.5, 0.3382], ["H", 0.0, 0.8333, 0.3382], ["H", 1.0, 0.3333, 0.3382], ["Ga", 0.0019, 0.4999, 0.9999], ["Ga", 0.1668, 0.8352, 0.0006], ["Ga", 0.999, 0.9988, 0.9995], ["Ga", 0.1696, 0.3322, 0.0017], ["Ga", 0.3322, 0.6645, 0.9999], ["Ga", 0.3375, 0.1643, 0.9999], ["Ga", 0.5043, 0.5006, 0.9986], ["Ga", 0.666, 0.8348, 0.0015], ["Ga", 0.5006, 0.0001, 0.0012], ["Ga", 0.6694, 0.3305, 0.9996], ["Ga", 0.8344, 0.6668, 0.0005], ["Ga", 0.8387, 0.1673, 0.9998], ["N", 0.1667, 0.667, 0.0134], ["N", 0.3342, 0.9998, 0.0142], ["N", 0.169, 0.163, 0.013], ["N", 0.3376, 0.5001, 0.0133], ["N", 0.4974, 0.8318, 0.0139], ["N", 0.5022, 0.3317, 0.0129], ["N", 0.6674, 0.6663, 0.0134], ["N", 0.8357, 0.0014, 0.0139], ["N", 0.6708, 0.1653, 0.0133], ["N", 0.8349, 0.4998, 0.0132], ["N", 0.998, 0.8337, 0.014], ["N", 0.0033, 0.3351, 0.014], ["Ga", 0.1667, 0.6666, 0.0546], ["Ga", 0.3333, 0.0001, 0.0551], ["Ga", 0.167, 0.1656, 0.0546], ["Ga", 0.3346, 0.5005, 0.0546], ["Ga", 0.4993, 0.8329, 0.055], ["Ga", 0.5003, 0.3333, 0.0544], ["Ga", 0.6666, 0.6662, 0.0547], ["Ga", 0.8341, 0.0005, 0.0549], ["Ga", 0.6676, 0.1667, 0.0547], ["Ga", 0.8337, 0.5, 0.0546], ["Ga", 0.9995, 0.8335, 0.0549], ["Ga", 0.0002, 0.3338, 0.055], ["N", 0.0, 0.5, 0.0684], ["N", 0.1667, 0.8333, 0.0684], ["N", 0.0, 0.0, 0.0684], ["N", 0.1667, 0.3333, 0.0684], ["N", 0.3333, 0.6667, 0.0684], ["N", 0.3333, 0.1667, 0.0684], ["N", 0.5, 0.5, 0.0684], ["N", 0.6667, 0.8333, 0.0684], ["N", 0.5, 0.0, 0.0684], ["N", 0.6667, 0.3333, 0.0684], ["N", 0.8333, 0.6667, 0.0684], ["N", 0.8333, 0.1667, 0.0684], ["Ga", 0.0, 0.5, 0.1097], ["Ga", 0.1667, 0.8333, 0.1097], ["Ga", 0.0, 0.0, 0.1097], ["Ga", 0.1667, 0.3333, 0.1097], ["Ga", 0.3333, 0.6667, 0.1097], ["Ga", 0.3333, 0.1667, 0.1097], ["Ga", 0.5, 0.5, 0.1097], ["Ga", 0.6667, 0.8333, 0.1097], ["Ga", 0.5, 0.0, 0.1097], ["Ga", 0.6667, 0.3333, 0.1097], ["Ga", 0.8333, 0.6667, 0.1097], ["Ga", 0.8333, 0.1667, 0.1097], ["N", 0.1667, 0.6667, 0.1233], ["N", 0.3333, 1.0, 0.1233], ["N", 0.1667, 0.1667, 0.1233], ["N", 0.3333, 0.5, 0.1233], ["N", 0.5, 0.8333, 0.1233], ["N", 0.5, 0.3333, 0.1233], ["N", 0.6667, 0.6667, 0.1233], ["N", 0.8333, 1.0, 0.1233], ["N", 0.6667, 0.1667, 0.1233], ["N", 0.8333, 0.5, 0.1233], ["N", 0.0, 0.8333, 0.1233], ["N", 1.0, 0.3333, 0.1233], ["Ga", 0.1667, 0.6667, 0.1646], ["Ga", 0.3333, 1.0, 0.1646], ["Ga", 0.1667, 0.1667, 0.1646], ["Ga", 0.3333, 0.5, 0.1646], ["Ga", 0.5, 0.8333, 0.1646], ["Ga", 0.5, 0.3333, 0.1646], ["Ga", 0.6667, 0.6667, 0.1646], ["Ga", 0.8333, 1.0, 0.1646], ["Ga", 0.6667, 0.1667, 0.1646], ["Ga", 0.8333, 0.5, 0.1646], ["Ga", 0.0, 0.8333, 0.1646], ["Ga", 1.0, 0.3333, 0.1646], ["N", 0.0, 0.5, 0.1781], ["N", 0.1667, 0.8333, 0.1781], ["N", 0.0, 0.0, 0.1781], ["N", 0.1667, 0.3333, 0.1781], ["N", 0.3333, 0.6667, 0.1781], ["N", 0.3333, 0.1667, 0.1781], ["N", 0.5, 0.5, 0.1781], ["N", 0.6667, 0.8333, 0.1781], ["N", 0.5, 0.0, 0.1781], ["N", 0.6667, 0.3333, 0.1781], ["N", 0.8333, 0.6667, 0.1781], ["N", 0.8333, 0.1667, 0.1781], ["Ga", 0.0, 0.5, 0.2195], ["Ga", 0.1667, 0.8333, 0.2195], ["Ga", 0.0, 0.0, 0.2195], ["Ga", 0.1667, 0.3333, 0.2195], ["Ga", 0.3333, 0.6667, 0.2195], ["Ga", 0.3333, 0.1667, 0.2195], ["Ga", 0.5, 0.5, 0.2195], ["Ga", 0.6667, 0.8333, 0.2195], ["Ga", 0.5, 0.0, 0.2195], ["Ga", 0.6667, 0.3333, 0.2195], ["Ga", 0.8333, 0.6667, 0.2195], ["Ga", 0.8333, 0.1667, 0.2195], ["N", 0.1667, 0.6667, 0.233], ["N", 0.3333, 1.0, 0.233], ["N", 0.1667, 0.1667, 0.233], ["N", 0.3333, 0.5, 0.233], ["N", 0.5, 0.8333, 0.233], ["N", 0.5, 0.3333, 0.233], ["N", 0.6667, 0.6667, 0.233], ["N", 0.8333, 1.0, 0.233], ["N", 0.6667, 0.1667, 0.233], ["N", 0.8333, 0.5, 0.233], ["N", 0.0, 0.8333, 0.233], ["N", 1.0, 0.3333, 0.233], ["H", 0.3333, 1.0, 0.2545], ["H", 0.1667, 0.1667, 0.2545], ["H", 0.3333, 0.5, 0.2545], ["H", 0.5, 0.8333, 0.2545], ["H", 0.6667, 0.6667, 0.2545], ["H", 0.6667, 0.1667, 0.2545], ["H", 0.8333, 0.5, 0.2545], ["H", 0.0, 0.8333, 0.2545], ["H", 1.0, 0.3333, 0.2545], ["Ti", 0.2296, 0.2973, 0.8888], ["O", 0.9928, 0.4926, 0.792], ["O", 0.6627, 0.8453, 0.9632], ["O", 0.9561, 0.517, 0.8536], ["O", 0.33, 0.6636, 0.6328], ["Zn", 0.4102, 0.1396, 0.866], ["O", 0.667, 0.8494, 0.6302], ["O", 0.6007, 0.9939, 0.727], ["O", 0.4653, 0.8511, 0.7925], ["O", 0.1544, 0.4677, 0.7349], ["Zn", 0.6819, 0.4839, 0.9443], ["Zn", 0.5388, 0.4991, 0.6945], ["Zn", 0.8939, 0.2847, 0.7856], ["O", 0.4575, 0.3116, 0.679], ["O", 0.6924, 0.6696, 0.68], ["O", 0.1795, 0.3447, 0.634], ["O", 0.0297, 0.6971, 0.9056], ["O", 0.6664, 0.7022, 0.7909], ["Zn", 0.9921, 0.3913, 0.8788], ["O", 0.991, 0.3355, 0.6811], ["Zn", 0.4814, 0.6882, 0.8002], ["O", 0.0955, 0.7913, 0.8532], ["O", 0.0729, 0.0358, 0.8246], ["O", 0.0635, 0.2745, 0.7924], ["Zn", 0.2787, 0.2576, 0.7005], ["O", 0.9959, 0.4906, 0.6322], ["O", 0.5544, 0.5377, 0.7376], ["Zn", 0.8626, 0.5291, 0.7728], ["O", 0.9911, 0.9976, 0.6325], ["O", 0.154, 0.0304, 0.7628], ["Ti", 0.991, 0.3189, 0.7198], ["Zn", 0.8168, 0.8341, 0.6499], ["O", 0.849, 0.5279, 0.6768], ["Zn", 0.8524, 0.6675, 0.701], ["Zn", 0.6795, 0.3283, 0.8853], ["O", 0.3455, 0.156, 0.9589], ["Zn", 0.6478, 0.7419, 0.853], ["O", 0.7028, 0.5058, 0.9027], ["O", 0.6974, 0.1866, 0.794], ["Zn", 0.0065, 0.6582, 0.6505], ["O", 0.595, 0.2689, 0.848], ["Zn", 0.1785, 0.4992, 0.9438], ["O", 0.1667, 0.166, 0.9189], ["O", 0.4668, 0.6284, 0.8407], ["O", 0.6821, 0.3256, 0.9608], ["Zn", 0.331, 0.8308, 0.7663], ["Ti", 0.0108, 0.1862, 0.9364], ["Zn", 0.4712, 0.8695, 0.8749], ["Ti", 0.7043, 0.686, 0.7541], ["O", 0.3417, 0.4679, 0.6963], ["O", 0.6956, 0.7678, 0.9094], ["O", 0.1799, 0.6824, 0.6785], ["Zn", 0.8387, 0.3285, 0.9413], ["O", 0.1251, 0.1237, 0.6789], ["Ti", 0.3611, 0.4983, 0.737], ["O", 0.8346, 0.6676, 0.9603], ["O", 0.1483, 0.8458, 0.9627], ["Zn", 0.0128, 0.6737, 0.9456], ["O", 0.8328, 0.1523, 0.6331], ["Zn", 0.2822, 0.5644, 0.8544], ["Zn", 0.1691, 0.4922, 0.7865], ["O", 0.5157, 0.4845, 0.9597], ["Zn", 0.9573, 0.0026, 0.7034], ["O", 0.7886, 0.973, 0.6811], ["Zn", 0.1507, 0.9989, 0.9414], ["Zn", 0.1587, 0.5054, 0.6534], ["O", 0.8857, 0.0696, 0.9096], ["Zn", 0.5045, 0.0875, 0.704], ["Zn", 0.8073, 0.8215, 0.9467], ["O", 0.0115, 0.8552, 0.7064], ["O", 0.8609, 0.6633, 0.7471], ["O", 0.3341, 0.1681, 0.6305], ["O", 0.007, 0.5028, 0.9599], ["Ti", 0.0518, 0.6375, 0.8233], ["O", 0.5535, 0.9375, 0.913], ["Zn", 0.0137, 0.1795, 0.6526], ["Ti", 0.5919, 0.2575, 0.8094], ["Zn", 0.4984, 0.1776, 0.6518], ["O", 0.1988, 0.8344, 0.7985], ["O", 0.2087, 0.7924, 0.7363], ["Zn", 0.8317, 0.35, 0.6598], ["Zn", 0.2068, 0.0122, 0.8023], ["O", 0.6651, 0.9181, 0.8633], ["Zn", 0.3547, 0.8616, 0.8221], ["O", 0.9862, 0.0011, 0.9593], ["O", 0.3724, 0.9519, 0.8582], ["Zn", 0.695, 0.5198, 0.6496], ["O", 0.3786, 0.4455, 0.9057], ["Zn", 0.0982, 0.215, 0.8288], ["O", 0.5138, 0.0019, 0.632], ["Zn", 0.0626, 0.8413, 0.7483], ["Zn", 0.1689, 0.0142, 0.6498], ["Zn", 0.1044, 0.1766, 0.7618], ["O", 0.8313, 0.3231, 0.9015], ["O", 0.7402, 0.8356, 0.7338], ["O", 0.3472, 0.9976, 0.6784], ["O", 0.5125, 0.519, 0.6326], ["Zn", 0.5068, 0.6854, 0.6487], ["O", 0.2728, 0.9509, 0.913], ["Zn", 0.4914, 0.8257, 0.9477], ["Ti", 0.6781, 0.0187, 0.6559], ["O", 0.9276, 0.6875, 0.8064], ["Ti", 0.6019, 0.8515, 0.7112], ["O", 0.6799, 0.4335, 0.7946], ["O", 0.2936, 0.2987, 0.7421], ["O", 0.8488, 0.6877, 0.6311], ["O", 0.3296, 0.6606, 0.9606], ["Ti", 0.1929, 0.8023, 0.8852], ["O", 0.6626, 0.1558, 0.6755], ["O", 0.2958, 0.2215, 0.8659], ["O", 0.6678, 0.34, 0.6332], ["O", 0.8808, 0.193, 0.9611], ["O", 0.521, 0.8416, 0.6752], ["Zn", 0.1855, 0.8575, 0.6974], ["O", 0.1372, 0.3539, 0.8593], ["O", 0.35, 0.5388, 0.7753], ["Zn", 0.2426, 0.6519, 0.7141], ["O", 0.4366, 0.7032, 0.7267], ["O", 0.1629, 0.8393, 0.6336], ["O", 0.5095, 0.1752, 0.7384], ["Ti", 0.4278, 0.0746, 0.9342], ["Zn", 0.5709, 0.5703, 0.904], ["O", 0.0873, 0.3541, 0.9146], ["O", 0.2825, 0.6988, 0.8838], ["O", 0.1769, 0.3267, 0.9628], ["Zn", 0.3435, 0.3339, 0.9446], ["Zn", 0.7269, 0.5993, 0.8157], ["O", 0.5117, 0.1935, 0.9064], ["O", 0.4883, 0.9978, 0.9622], ["Zn", 0.9668, 0.8477, 0.8339], ["Zn", 0.3656, 0.18, 0.7571], ["O", 0.2175, 0.6275, 0.8229], ["Zn", 0.659, 0.1538, 0.7526], ["Zn", 0.3411, 0.8384, 0.6527], ["O", 0.4084, 0.1634, 0.7986], ["O", 0.8537, 0.3081, 0.744], ["Zn", 0.874, 0.6114, 0.8784], ["Ti", 0.7109, 0.9372, 0.9005], ["O", 0.7932, 0.701, 0.8524], ["Zn", 0.3515, 0.3427, 0.6471], ["O", 0.9916, 0.1596, 0.7288]]}, "structure_after_r2scan": {"lattice_angstrom": [[9.567, 5.524, 0.0], [-9.567, 5.524, 0.0], [0.0, 0.0, 47.334]], "sites_fractional": [["Ga", 0.9968, 0.4977, 0.5933], ["Ga", 0.1635, 0.8328, 0.594], ["Ga", 0.9988, 0.0009, 0.5924], ["Ga", 0.1655, 0.334, 0.5944], ["Ga", 0.3328, 0.667, 0.5937], ["Ga", 0.3322, 0.1652, 0.5917], ["Ga", 0.5001, 0.5022, 0.5928], ["Ga", 0.6642, 0.8355, 0.5916], ["Ga", 0.4983, 0.9978, 0.5936], ["Ga", 0.6665, 0.3347, 0.5939], ["Ga", 0.8349, 0.6716, 0.5927], ["Ga", 0.8296, 0.1648, 0.5937], ["N", 0.1649, 0.6661, 0.5803], ["N", 0.3318, 0.9976, 0.5796], ["N", 0.1662, 0.1691, 0.5796], ["N", 0.3314, 0.4996, 0.5799], ["N", 0.4966, 0.8325, 0.5789], ["N", 0.5001, 0.3346, 0.5796], ["N", 0.6662, 0.6684, 0.5793], ["N", 0.8323, 0.0013, 0.5789], ["N", 0.6645, 0.1671, 0.5799], ["N", 0.8321, 0.5017, 0.5798], ["N", 0.001, 0.8357, 0.5789], ["N", 0.9981, 0.331, 0.5802], ["Ga", 0.1666, 0.6669, 0.5387], ["Ga", 0.3331, 0.9991, 0.5383], ["Ga", 0.1665, 0.1674, 0.5382], ["Ga", 0.3328, 0.4999, 0.5384], ["Ga", 0.4991, 0.8332, 0.5379], ["Ga", 0.5005, 0.3338, 0.5382], ["Ga", 0.6668, 0.6669, 0.538], ["Ga", 0.8334, 0.0005, 0.5379], ["Ga", 0.6664, 0.1667, 0.5385], ["Ga", 0.8331, 0.5002, 0.5384], ["Ga", 0.0005, 0.8337, 0.538], ["Ga", 0.9999, 0.3328, 0.5385], ["N", 0.0, 0.5, 0.5244], ["N", 0.1667, 0.8333, 0.5244], ["N", 0.0, 0.0, 0.5244], ["N", 0.1667, 0.3333, 0.5244], ["N", 0.3333, 0.6667, 0.5244], ["N", 0.3333, 0.1667, 0.5244], ["N", 0.5, 0.5, 0.5244], ["N", 0.6667, 0.8333, 0.5244], ["N", 0.5, 0.0, 0.5244], ["N", 0.6667, 0.3333, 0.5244], ["N", 0.8333, 0.6667, 0.5244], ["N", 0.8333, 0.1667, 0.5244], ["Ga", 0.0, 0.5, 0.483], ["Ga", 0.1667, 0.8333, 0.483], ["Ga", 0.0, 0.0, 0.483], ["Ga", 0.1667, 0.3333, 0.483], ["Ga", 0.3333, 0.6667, 0.483], ["Ga", 0.3333, 0.1667, 0.483], ["Ga", 0.5, 0.5, 0.483], ["Ga", 0.6667, 0.8333, 0.483], ["Ga", 0.5, 0.0, 0.483], ["Ga", 0.6667, 0.3333, 0.483], ["Ga", 0.8333, 0.6667, 0.483], ["Ga", 0.8333, 0.1667, 0.483], ["N", 0.1667, 0.6667, 0.4695], ["N", 0.3333, 1.0, 0.4695], ["N", 0.1667, 0.1667, 0.4695], ["N", 0.3333, 0.5, 0.4695], ["N", 0.5, 0.8333, 0.4695], ["N", 0.5, 0.3333, 0.4695], ["N", 0.6667, 0.6667, 0.4695], ["N", 0.8333, 1.0, 0.4695], ["N", 0.6667, 0.1667, 0.4695], ["N", 0.8333, 0.5, 0.4695], ["N", 0.0, 0.8333, 0.4695], ["N", 1.0, 0.3333, 0.4695], ["Ga", 0.1667, 0.6667, 0.4281], ["Ga", 0.3333, 1.0, 0.4281], ["Ga", 0.1667, 0.1667, 0.4281], ["Ga", 0.3333, 0.5, 0.4281], ["Ga", 0.5, 0.8333, 0.4281], ["Ga", 0.5, 0.3333, 0.4281], ["Ga", 0.6667, 0.6667, 0.4281], ["Ga", 0.8333, 1.0, 0.4281], ["Ga", 0.6667, 0.1667, 0.4281], ["Ga", 0.8333, 0.5, 0.4281], ["Ga", 0.0, 0.8333, 0.4281], ["Ga", 1.0, 0.3333, 0.4281], ["N", 0.0, 0.5, 0.4146], ["N", 0.1667, 0.8333, 0.4146], ["N", 0.0, 0.0, 0.4146], ["N", 0.1667, 0.3333, 0.4146], ["N", 0.3333, 0.6667, 0.4146], ["N", 0.3333, 0.1667, 0.4146], ["N", 0.5, 0.5, 0.4146], ["N", 0.6667, 0.8333, 0.4146], ["N", 0.5, 0.0, 0.4146], ["N", 0.6667, 0.3333, 0.4146], ["N", 0.8333, 0.6667, 0.4146], ["N", 0.8333, 0.1667, 0.4146], ["Ga", 0.0, 0.5, 0.3733], ["Ga", 0.1667, 0.8333, 0.3733], ["Ga", 0.0, 0.0, 0.3733], ["Ga", 0.1667, 0.3333, 0.3733], ["Ga", 0.3333, 0.6667, 0.3733], ["Ga", 0.3333, 0.1667, 0.3733], ["Ga", 0.5, 0.5, 0.3733], ["Ga", 0.6667, 0.8333, 0.3733], ["Ga", 0.5, 0.0, 0.3733], ["Ga", 0.6667, 0.3333, 0.3733], ["Ga", 0.8333, 0.6667, 0.3733], ["Ga", 0.8333, 0.1667, 0.3733], ["N", 0.1667, 0.6667, 0.3598], ["N", 0.3333, 1.0, 0.3598], ["N", 0.1667, 0.1667, 0.3598], ["N", 0.3333, 0.5, 0.3598], ["N", 0.5, 0.8333, 0.3598], ["N", 0.5, 0.3333, 0.3598], ["N", 0.6667, 0.6667, 0.3598], ["N", 0.8333, 1.0, 0.3598], ["N", 0.6667, 0.1667, 0.3598], ["N", 0.8333, 0.5, 0.3598], ["N", 0.0, 0.8333, 0.3598], ["N", 1.0, 0.3333, 0.3598], ["H", 0.3333, 1.0, 0.3382], ["H", 0.1667, 0.1667, 0.3382], ["H", 0.3333, 0.5, 0.3382], ["H", 0.5, 0.8333, 0.3382], ["H", 0.6667, 0.6667, 0.3382], ["H", 0.6667, 0.1667, 0.3382], ["H", 0.8333, 0.5, 0.3382], ["H", 0.0, 0.8333, 0.3382], ["H", 1.0, 0.3333, 0.3382], ["Ga", 0.0014, 0.5004, 0.9994], ["Ga", 0.1666, 0.8354, 0.9999], ["Ga", 0.998, 0.999, 0.9991], ["Ga", 0.1687, 0.3327, 0.0012], ["Ga", 0.3325, 0.6651, 0.9986], ["Ga", 0.3364, 0.1648, 0.9998], ["Ga", 0.503, 0.5001, 0.9985], ["Ga", 0.665, 0.8336, 0.0006], ["Ga", 0.5001, 0.9987, 0.9994], ["Ga", 0.6689, 0.3311, 0.9994], ["Ga", 0.8336, 0.6662, 0.0003], ["Ga", 0.8383, 0.1677, 0.9994], ["N", 0.1672, 0.6677, 0.0128], ["N", 0.3353, 0.0, 0.0135], ["N", 0.168, 0.1634, 0.0128], ["N", 0.3368, 0.5007, 0.013], ["N", 0.4971, 0.832, 0.0132], ["N", 0.5017, 0.3318, 0.013], ["N", 0.6669, 0.666, 0.0133], ["N", 0.8345, 0.001, 0.0134], ["N", 0.669, 0.1639, 0.0126], ["N", 0.8348, 0.4997, 0.0132], ["N", 0.9986, 0.8342, 0.0135], ["N", 0.0025, 0.3354, 0.0137], ["Ga", 0.1669, 0.6667, 0.0543], ["Ga", 0.3337, 0.0, 0.0547], ["Ga", 0.1668, 0.1657, 0.0546], ["Ga", 0.3345, 0.5008, 0.0544], ["Ga", 0.4991, 0.833, 0.0546], ["Ga", 0.5003, 0.3334, 0.0544], ["Ga", 0.6665, 0.6662, 0.0546], ["Ga", 0.8338, 0.0004, 0.0547], ["Ga", 0.667, 0.1661, 0.0543], ["Ga", 0.8337, 0.5001, 0.0546], ["Ga", 0.9996, 0.8336, 0.0547], ["Ga", 0.0002, 0.3339, 0.0548], ["N", 0.0, 0.5, 0.0684], ["N", 0.1667, 0.8333, 0.0684], ["N", 0.0, 0.0, 0.0684], ["N", 0.1667, 0.3333, 0.0684], ["N", 0.3333, 0.6667, 0.0684], ["N", 0.3333, 0.1667, 0.0684], ["N", 0.5, 0.5, 0.0684], ["N", 0.6667, 0.8333, 0.0684], ["N", 0.5, 0.0, 0.0684], ["N", 0.6667, 0.3333, 0.0684], ["N", 0.8333, 0.6667, 0.0684], ["N", 0.8333, 0.1667, 0.0684], ["Ga", 0.0, 0.5, 0.1097], ["Ga", 0.1667, 0.8333, 0.1097], ["Ga", 0.0, 0.0, 0.1097], ["Ga", 0.1667, 0.3333, 0.1097], ["Ga", 0.3333, 0.6667, 0.1097], ["Ga", 0.3333, 0.1667, 0.1097], ["Ga", 0.5, 0.5, 0.1097], ["Ga", 0.6667, 0.8333, 0.1097], ["Ga", 0.5, 0.0, 0.1097], ["Ga", 0.6667, 0.3333, 0.1097], ["Ga", 0.8333, 0.6667, 0.1097], ["Ga", 0.8333, 0.1667, 0.1097], ["N", 0.1667, 0.6667, 0.1233], ["N", 0.3333, 1.0, 0.1233], ["N", 0.1667, 0.1667, 0.1233], ["N", 0.3333, 0.5, 0.1233], ["N", 0.5, 0.8333, 0.1233], ["N", 0.5, 0.3333, 0.1233], ["N", 0.6667, 0.6667, 0.1233], ["N", 0.8333, 1.0, 0.1233], ["N", 0.6667, 0.1667, 0.1233], ["N", 0.8333, 0.5, 0.1233], ["N", 0.0, 0.8333, 0.1233], ["N", 1.0, 0.3333, 0.1233], ["Ga", 0.1667, 0.6667, 0.1646], ["Ga", 0.3333, 1.0, 0.1646], ["Ga", 0.1667, 0.1667, 0.1646], ["Ga", 0.3333, 0.5, 0.1646], ["Ga", 0.5, 0.8333, 0.1646], ["Ga", 0.5, 0.3333, 0.1646], ["Ga", 0.6667, 0.6667, 0.1646], ["Ga", 0.8333, 1.0, 0.1646], ["Ga", 0.6667, 0.1667, 0.1646], ["Ga", 0.8333, 0.5, 0.1646], ["Ga", 0.0, 0.8333, 0.1646], ["Ga", 1.0, 0.3333, 0.1646], ["N", 0.0, 0.5, 0.1781], ["N", 0.1667, 0.8333, 0.1781], ["N", 0.0, 0.0, 0.1781], ["N", 0.1667, 0.3333, 0.1781], ["N", 0.3333, 0.6667, 0.1781], ["N", 0.3333, 0.1667, 0.1781], ["N", 0.5, 0.5, 0.1781], ["N", 0.6667, 0.8333, 0.1781], ["N", 0.5, 0.0, 0.1781], ["N", 0.6667, 0.3333, 0.1781], ["N", 0.8333, 0.6667, 0.1781], ["N", 0.8333, 0.1667, 0.1781], ["Ga", 0.0, 0.5, 0.2195], ["Ga", 0.1667, 0.8333, 0.2195], ["Ga", 0.0, 0.0, 0.2195], ["Ga", 0.1667, 0.3333, 0.2195], ["Ga", 0.3333, 0.6667, 0.2195], ["Ga", 0.3333, 0.1667, 0.2195], ["Ga", 0.5, 0.5, 0.2195], ["Ga", 0.6667, 0.8333, 0.2195], ["Ga", 0.5, 0.0, 0.2195], ["Ga", 0.6667, 0.3333, 0.2195], ["Ga", 0.8333, 0.6667, 0.2195], ["Ga", 0.8333, 0.1667, 0.2195], ["N", 0.1667, 0.6667, 0.233], ["N", 0.3333, 1.0, 0.233], ["N", 0.1667, 0.1667, 0.233], ["N", 0.3333, 0.5, 0.233], ["N", 0.5, 0.8333, 0.233], ["N", 0.5, 0.3333, 0.233], ["N", 0.6667, 0.6667, 0.233], ["N", 0.8333, 1.0, 0.233], ["N", 0.6667, 0.1667, 0.233], ["N", 0.8333, 0.5, 0.233], ["N", 0.0, 0.8333, 0.233], ["N", 1.0, 0.3333, 0.233], ["H", 0.3333, 1.0, 0.2545], ["H", 0.1667, 0.1667, 0.2545], ["H", 0.3333, 0.5, 0.2545], ["H", 0.5, 0.8333, 0.2545], ["H", 0.6667, 0.6667, 0.2545], ["H", 0.6667, 0.1667, 0.2545], ["H", 0.8333, 0.5, 0.2545], ["H", 0.0, 0.8333, 0.2545], ["H", 1.0, 0.3333, 0.2545], ["Ti", 0.2276, 0.296, 0.8881], ["O", 0.9548, 0.4803, 0.7898], ["O", 0.6597, 0.8383, 0.9623], ["O", 0.9432, 0.5161, 0.8512], ["O", 0.337, 0.666, 0.6332], ["Zn", 0.3944, 0.1164, 0.8694], ["O", 0.6592, 0.845, 0.6306], ["O", 0.5322, 0.9663, 0.7311], ["O", 0.4499, 0.8474, 0.7897], ["O", 0.1103, 0.4366, 0.7364], ["Zn", 0.6771, 0.4844, 0.944], ["Zn", 0.5156, 0.4812, 0.6978], ["Zn", 0.8573, 0.2676, 0.7897], ["O", 0.441, 0.2974, 0.6806], ["O", 0.6605, 0.6455, 0.6805], ["O", 0.1696, 0.3389, 0.635], ["O", 0.0097, 0.6982, 0.9049], ["O", 0.6302, 0.6793, 0.7954], ["Zn", 0.9891, 0.3989, 0.8787], ["O", 0.9516, 0.307, 0.684], ["Zn", 0.4343, 0.673, 0.8001], ["O", 0.0804, 0.7877, 0.8517], ["O", 0.0485, 0.0234, 0.8272], ["O", 0.0219, 0.2496, 0.7934], ["Zn", 0.2633, 0.2432, 0.7018], ["O", 0.9913, 0.4874, 0.6323], ["O", 0.512, 0.5158, 0.7404], ["Zn", 0.8089, 0.4629, 0.7629], ["O", 0.9965, 0.0027, 0.6314], ["O", 0.119, 0.0046, 0.7661], ["Ti", 0.9441, 0.2888, 0.7217], ["Zn", 0.8229, 0.8448, 0.6482], ["O", 0.8386, 0.5241, 0.6777], ["Zn", 0.8247, 0.6549, 0.7025], ["Zn", 0.6652, 0.3144, 0.8862], ["O", 0.3399, 0.1542, 0.959], ["Zn", 0.6453, 0.7464, 0.839], ["O", 0.6878, 0.4914, 0.9023], ["O", 0.6619, 0.1617, 0.7961], ["Zn", 0.0002, 0.6536, 0.6524], ["O", 0.5761, 0.2555, 0.8493], ["Zn", 0.1756, 0.4993, 0.943], ["O", 0.1664, 0.1694, 0.9189], ["O", 0.4493, 0.6799, 0.8444], ["O", 0.6808, 0.328, 0.9608], ["Zn", 0.3216, 0.812, 0.7607], ["Ti", 0.0056, 0.1862, 0.9355], ["Zn", 0.4407, 0.8154, 0.8718], ["Ti", 0.6618, 0.6598, 0.7571], ["O", 0.3184, 0.453, 0.6991], ["O", 0.7207, 0.7652, 0.9072], ["O", 0.1643, 0.6581, 0.6772], ["Zn", 0.8345, 0.3288, 0.9411], ["O", 0.1133, 0.1125, 0.68], ["Ti", 0.3138, 0.4643, 0.7392], ["O", 0.8338, 0.6661, 0.9603], ["O", 0.1544, 0.8494, 0.9616], ["Zn", 0.0118, 0.6758, 0.945], ["O", 0.8167, 0.1523, 0.6332], ["Zn", 0.2496, 0.5498, 0.8522], ["Zn", 0.1275, 0.4642, 0.7856], ["O", 0.5109, 0.4828, 0.9596], ["Zn", 0.9439, 0.9939, 0.7042], ["O", 0.8065, 0.9844, 0.676], ["Zn", 0.1396, 0.9952, 0.94], ["Zn", 0.1636, 0.5092, 0.6513], ["O", 0.8845, 0.0713, 0.9088], ["Zn", 0.4774, 0.0895, 0.7041], ["Zn", 0.806, 0.8187, 0.9456], ["O", 0.9778, 0.8404, 0.7086], ["O", 0.8088, 0.6274, 0.747], ["O", 0.3318, 0.1623, 0.6309], ["O", 0.0062, 0.5048, 0.9594], ["Ti", 0.0379, 0.6356, 0.8195], ["O", 0.5495, 0.8893, 0.9054], ["Zn", 0.9971, 0.1683, 0.6542], ["Ti", 0.5639, 0.2419, 0.8111], ["Zn", 0.4988, 0.174, 0.6508], ["O", 0.1832, 0.8216, 0.7993], ["O", 0.1589, 0.7614, 0.7389], ["Zn", 0.8267, 0.3489, 0.6592], ["Zn", 0.1801, 0.9952, 0.8061], ["O", 0.7277, 0.9251, 0.857], ["Zn", 0.3573, 0.882, 0.8195], ["O", 0.983, 0.0007, 0.9588], ["O", 0.3646, 0.9329, 0.8582], ["Zn", 0.6852, 0.5181, 0.6507], ["O", 0.3803, 0.4473, 0.9034], ["Zn", 0.067, 0.1987, 0.8301], ["O", 0.501, 0.9938, 0.633], ["Zn", 0.0236, 0.7942, 0.7622], ["Zn", 0.1668, 0.0078, 0.6513], ["Zn", 0.059, 0.1421, 0.7638], ["O", 0.8289, 0.3295, 0.9012], ["O", 0.6778, 0.8041, 0.7369], ["O", 0.3121, 0.9744, 0.681], ["O", 0.5028, 0.5073, 0.6325], ["Zn", 0.5116, 0.6788, 0.6513], ["O", 0.2567, 0.9481, 0.9108], ["Zn", 0.4953, 0.8197, 0.944], ["Ti", 0.6701, 0.0124, 0.6572], ["O", 0.9251, 0.7053, 0.8014], ["Ti", 0.5372, 0.8196, 0.7171], ["O", 0.6537, 0.4101, 0.7926], ["O", 0.2495, 0.2706, 0.7437], ["O", 0.8408, 0.6874, 0.6319], ["O", 0.3296, 0.6612, 0.9593], ["Ti", 0.1721, 0.7929, 0.8839], ["O", 0.6363, 0.1361, 0.6776], ["O", 0.2899, 0.2115, 0.8667], ["O", 0.6658, 0.3389, 0.6335], ["O", 0.8779, 0.1937, 0.9606], ["O", 0.5193, 0.8328, 0.6786], ["Zn", 0.1588, 0.8628, 0.7045], ["O", 0.1276, 0.3456, 0.8586], ["O", 0.3163, 0.5122, 0.7775], ["Zn", 0.1756, 0.6148, 0.715], ["O", 0.3704, 0.6801, 0.731], ["O", 0.1556, 0.8317, 0.6336], ["O", 0.4784, 0.1745, 0.739], ["Ti", 0.4074, 0.0616, 0.9352], ["Zn", 0.5731, 0.576, 0.901], ["O", 0.0848, 0.3541, 0.9135], ["O", 0.2372, 0.6691, 0.8832], ["O", 0.1739, 0.3282, 0.9623], ["Zn", 0.34, 0.3363, 0.9438], ["Zn", 0.7301, 0.5783, 0.8129], ["O", 0.5049, 0.1727, 0.9075], ["O", 0.4859, 0.9889, 0.9595], ["Zn", 0.9389, 0.8362, 0.8369], ["Zn", 0.3232, 0.1491, 0.759], ["O", 0.188, 0.6009, 0.8187], ["Zn", 0.6089, 0.1288, 0.7559], ["Zn", 0.3251, 0.8287, 0.6549], ["O", 0.3814, 0.1383, 0.8004], ["O", 0.8069, 0.2934, 0.7454], ["Zn", 0.8551, 0.5949, 0.8779], ["Ti", 0.7252, 0.9245, 0.8942], ["O", 0.7664, 0.6709, 0.8495], ["Zn", 0.3424, 0.3336, 0.6478], ["O", 0.9444, 0.1302, 0.7313]]}, "definitions": "The barrier for holes is the channel's valence edge less the insulator's, and that for electrons is the insulator's conduction edge less the channel's. By our own rule, the glass's valence edge passes over one filled level for every 20 anions, which in oxides usually puts it 0.2 to 0.7 eV under the highest, and with nitrogen can put it further. Its conduction edge passes over up to as many empty levels that are spread over fewer than ten atoms.", "run_times": ["r²SCAN and HSE06 on the channel's crystal (4 atoms): 11 s on 16 vCPUs (Intel Xeon).", "melt, quench and vibrations of the glass with PET-MAD, 6 runs (132 atoms): 2,173 to 2,420 s each on 4 vCPUs (AMD EPYC).", "r²SCAN relaxation of the glass in the DFT code, 6 runs (132 atoms): 250 to 1,624 s each on 16 vCPUs (AMD EPYC, Intel Xeon).", "levels of the glass in the DFT code, once with HSE06 and twice with dielectric-dependent PBE0, 6 runs (132 atoms): 538 to 2,288 s each on 16 vCPUs (AMD EPYC, Intel Xeon).", "melt and quench of the insulator on the channel with PET-MAD, 10 runs (309 atoms): 741 to 1,540 s each on 16 vCPUs (AMD EPYC, Intel Xeon).", "r²SCAN relaxation of the stack in the DFT code, 10 runs (399 atoms): 475 to 1,483 s each on 16 vCPUs (AMD EPYC, Intel Xeon)."]}